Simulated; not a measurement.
{"formula": "Ba2MgAg4Ga3", "space_group": "P-4m2", "property": "orbital make-up of the electronic states", "method": {"name": "r²SCAN, with Löwdin's projections of the states", "program": "our DFT code", "known_error": "In our tests on 61 crystals, our DFT code and VASP agreed within 0.05 eV on a centre and 1 point on a share nine times in ten, but another choice of orbitals often changes a share by 10 to 60% of itself, and typically moves a centre by 0.1 eV, or by 0.3 for an early metal's d and 0.7 for a metal's p."}, "notes": ["Our DFT code projects the states on free atoms' orbitals, made orthogonal by Löwdin's method, and our own script averages over energy, so counts and shares are approximate.", "A shell's centre is the mean energy of the middle 80% of its filled states, over all its element's atoms, and its marks are the means around their 10% and 90% points. Its count includes its share of the bonds, so a formally empty shell has one too.", "Energies are from the Fermi level, and states are counted down to −12 eV, or −17 for Ba 5p, Ga 4s and Ga 4p. A shell may have gaps between its marks, so its centre is a mean and needn't be a level. Weight in a distant band can pull a mark far out, and the centre too.", "Densities of states are of both spins, and are converged to about 5%, except beside narrow peaks and in dips. Those at the Fermi level are averaged over about 0.1 eV, so beside a steep edge they take in its tail.", "The rest of the states lies in shells that aren't named, such as most elements' outer s, or in no orbital, as between the atoms. Most metals' empty p shells aren't projected on, so their neighbours' counts and shares take in part of that weight.", "The empty d shell of Ba is projected on for the shares, and not for the counts.", "The d shell of Ba is wide enough to take in part of the neighbours' states, so its weight at the Fermi level can be too high.", "These states are calculated without spin–orbit coupling, which would split Ba 5p."], "values": {"filled_shells": {"Ba 5p": {"electrons_per_atom": 6.0, "centre_eV": -13.7, "lower_mark_eV": -13.8, "upper_mark_eV": -13.3}, "Ag 4d": {"electrons_per_atom": 9.8, "centre_eV": -5.12, "lower_mark_eV": -5.7, "upper_mark_eV": -4.5}, "Ga 4s": {"electrons_per_atom": 1.6, "centre_eV": -6.03, "lower_mark_eV": -7.6, "upper_mark_eV": -1.8}, "Ga 4p": {"electrons_per_atom": 2.8, "centre_eV": -2.02, "lower_mark_eV": -5.6, "upper_mark_eV": -0.2}}, "states_at_the_fermi_level_per_eV_per_atom": 0.69, "mean_states_per_eV_per_atom_in_ranges_from_the_fermi_level": {"−1.5 to 0 eV": 0.45, "−0.3 to 0 eV": 0.65, "0 to 0.3 eV": 0.58, "0 to 1.5 eV": 0.46}, "shares_at_the_fermi_level_percent": {"Ga 4p": 54, "Ba 5d": 25, "Ag 4d": 5, "Ga 4s": 2, "the rest": 13}, "states_at_the_fermi_level_per_eV_per_atom_of_its_element": {"Ba 5d": 0.88, "Ag 4d": 0.086, "Ga 4s": 0.055, "Ga 4p": 1.25}}, "structure": {"cell": {"a": 4.659, "c": 11.078}, "sites": [["Ba", "2g", 0, 0.5, 0.2577], ["Mg", "1a", 0, 0, 0], ["Ag", "1c", 0.5, 0.5, 0.5], ["Ag", "1d", 0, 0, 0.5], ["Ag", "2g", 0, 0.5, 0.8653], ["Ga", "1b", 0.5, 0.5, 0], ["Ga", "2g", 0, 0.5, 0.6178]], "relaxed_in": "r²SCAN", "starting_structure": "a calculated one from the Alexandria database"}, "ground_state": {"method": "r²SCAN", "program": "our DFT code", "energy_above_hull_meV_per_atom": 76, "magnetic_order": "none"}, "notes_on_the_results": {"notes": ["Within 1.5 eV of the Fermi level the density of states, per eV and atom and averaged over about 0.1 eV, is highest (0.73) at −0.05 eV. It stays above half of that from −1.13 to +1.23 eV. Within 1.5 eV of the Fermi level it is lowest (0.26) at the lower end of that range."]}, "run_times": {"this_property": ["Our DFT code, r²SCAN single point with density of states, 2 runs (10 atoms, 256 k-points, 1,176-point k-mesh for the density of states): 39 to 42 s each on 16 vCPUs (AMD EPYC).", "Of these, the runs added for the analysis of the shells (methods run: r²SCAN) used 11 vCPU-minutes.", "Of these, the runs added for the analysis of the Fermi level (methods run: r²SCAN) used 10 vCPU-minutes.", "A calculation may also rest on runs that weren't added for it."]}}